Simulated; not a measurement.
{"material": "amorphous Ba₀.₅Zr₀.₅O₁.₂₉N₀.₁₄ on 4H-SiC", "family": "amorphous insulators on GaN and silicon carbide", "design": {"channel": "4H-SiC", "host": "Zr", "guest": "Ba", "share": 0.5, "nitrogen": 0.1}, "what": "one periodic stack of amorphous Ba₀.₅Zr₀.₅O₁.₂₉N₀.₁₄ and 4H-SiC(0001), with two interfaces", "formula": "Ba18Zr18C120H24N6O57Si120", "method": "Quenched from the melt with the learned potential PET-MAD, and partly relaxed in r²SCAN with the channel's inner planes held. The barriers use this stack's line-up, HSE06 edges for the channel, and dielectric-dependent PBE0 edges for the vibrating glass. The channel is two mirrored halves, whose backs are capped with hydrogen and face each other across a gap.", "check_against_measurements": {"summary": "Barriers for holes were compared with 18 photoemission values from three groups, mostly of simple oxides on GaN. A change of insulator within one group's values was 0.63 eV off, against 1.03 eV for predicting no change, but among the metal oxides alone it was hardly better than predicting no change. Barriers for electrons failed the same check (1.6 eV off, no better than no change), and oxynitrides, the interface's own dipole and the other properties are unchecked.", "properties": {"barrier for holes": {"bar": "missed, with an error in a change of 0.63 eV, where 0.5 was allowed and predicting no change gives 1.03", "least_change_taken_as_resolved": "0.65 eV"}}, "failed": {"barrier for electrons": "an error in a change of 1.63 eV, against a bar of 0.50 and 1.60 for predicting no change"}}, "known_limit": "Against 12 measured cases on GaN and SiC, ten of this method's conduction edges were within about 0.8 eV, as often high as low. MgO's was about 3 eV too low, and that of an oxide of Al and Ti 1.5 eV too high. So a change in the barrier for electrons between insulators was no better than predicting none.", "caveats": ["By our own rule, a cell is partly crystallised if its cations' strongest Bragg peak is over half a perfect crystal's. Glassy ones have 0.15 to 0.4 of it, and some lie between.", "The hybrid's gaps of these glasses can miss those of real films by about 2 eV either way. Silica's is 9.9 eV against a measured 8.9 (Afanas'ev and Stesmans, 2000), and MgO's barriers on GaN are 2.3 eV for holes and 0.1 for electrons, against a measured 1.2 and 2.8 (Supardan and colleagues, 2019)."], "quench_ps": 13.8, "partly_crystallised": false, "strongest_bragg_peak_of_the_cations": 0.235, "barriers_ev": {"electrons": 0.648, "holes": 0.687}, "r2scan_gap_at_one_k_point_ev": 1.657, "largest_force_left_ev_angstrom": 0.051, "structure_from_learned_potential": {"lattice_angstrom": [[9.228, 5.328, 0.0], [-9.228, 5.328, 0.0], [0.0, 0.0, 47.661]], "sites_fractional": [["Si", 0.9986, 0.4989, 0.574], ["Si", 0.1661, 0.8361, 0.5778], ["Si", 0.9976, 0.0012, 0.5738], ["Si", 0.1646, 0.3303, 0.5759], ["Si", 0.3387, 0.6699, 0.5786], ["Si", 0.3316, 0.1687, 0.5731], ["Si", 0.5027, 0.5014, 0.564], ["Si", 0.6669, 0.8307, 0.576], ["Si", 0.4978, 0.0047, 0.5761], ["Si", 0.6642, 0.3389, 0.5756], ["Si", 0.838, 0.6694, 0.5767], ["Si", 0.8349, 0.166, 0.5772], ["C", 0.1694, 0.669, 0.5635], ["C", 0.3305, 0.0003, 0.5619], ["C", 0.1652, 0.1681, 0.561], ["C", 0.333, 0.5004, 0.5628], ["C", 0.5006, 0.8356, 0.5632], ["C", 0.4983, 0.3322, 0.5594], ["C", 0.6714, 0.6674, 0.5611], ["C", 0.8304, 0.9997, 0.5617], ["C", 0.6686, 0.1706, 0.5636], ["C", 0.8336, 0.5024, 0.5619], ["C", 0.0011, 0.8345, 0.5624], ["C", 0.0005, 0.3323, 0.5623], ["Si", 0.1678, 0.6684, 0.5232], ["Si", 0.332, 0.9989, 0.5224], ["Si", 0.1658, 0.1666, 0.5218], ["Si", 0.3316, 0.5002, 0.5217], ["Si", 0.4997, 0.8343, 0.5232], ["Si", 0.4999, 0.332, 0.5204], ["Si", 0.6692, 0.6681, 0.5212], ["Si", 0.8322, 0.0004, 0.5224], ["Si", 0.6677, 0.1672, 0.5232], ["Si", 0.8337, 0.5006, 0.5224], ["Si", 0.0008, 0.8331, 0.5226], ["Si", 0.9994, 0.3322, 0.5225], ["C", 0.1667, 0.5, 0.5091], ["C", 0.3333, 0.8333, 0.5091], ["C", 0.1667, 1.0, 0.5091], ["C", 0.3333, 0.3333, 0.5091], ["C", 0.5, 0.6667, 0.5091], ["C", 0.5, 0.1667, 0.5091], ["C", 0.6667, 0.5, 0.5091], ["C", 0.8333, 0.8333, 0.5091], ["C", 0.6667, 1.0, 0.5091], ["C", 0.8333, 0.3333, 0.5091], ["C", 0.0, 0.6667, 0.5091], ["C", 0.0, 0.1667, 0.5091], ["Si", 0.1667, 0.5, 0.4693], ["Si", 0.3333, 0.8333, 0.4693], ["Si", 0.1667, 1.0, 0.4693], ["Si", 0.3333, 0.3333, 0.4693], ["Si", 0.5, 0.6667, 0.4693], ["Si", 0.5, 0.1667, 0.4693], ["Si", 0.6667, 0.5, 0.4693], ["Si", 0.8333, 0.8333, 0.4693], ["Si", 0.6667, 1.0, 0.4693], ["Si", 0.8333, 0.3333, 0.4693], ["Si", 0.0, 0.6667, 0.4693], ["Si", 0.0, 0.1667, 0.4693], ["C", 0.1667, 0.6667, 0.4561], ["C", 0.3333, 0.0, 0.4561], ["C", 0.1667, 0.1667, 0.4561], ["C", 0.3333, 0.5, 0.4561], ["C", 0.5, 0.8333, 0.4561], ["C", 0.5, 0.3333, 0.4561], ["C", 0.6667, 0.6667, 0.4561], ["C", 0.8333, 0.0, 0.4561], ["C", 0.6667, 0.1667, 0.4561], ["C", 0.8333, 0.5, 0.4561], ["C", 0.0, 0.8333, 0.4561], ["C", 0.0, 0.3333, 0.4561], ["Si", 0.1667, 0.6667, 0.4165], ["Si", 0.3333, 0.0, 0.4165], ["Si", 0.1667, 0.1667, 0.4165], ["Si", 0.3333, 0.5, 0.4165], ["Si", 0.5, 0.8333, 0.4165], ["Si", 0.5, 0.3333, 0.4165], ["Si", 0.6667, 0.6667, 0.4165], ["Si", 0.8333, 0.0, 0.4165], ["Si", 0.6667, 0.1667, 0.4165], ["Si", 0.8333, 0.5, 0.4165], ["Si", 0.0, 0.8333, 0.4165], ["Si", 0.0, 0.3333, 0.4165], ["C", 1.0, 0.5, 0.4034], ["C", 0.1667, 0.8333, 0.4034], ["C", 0.0, 0.0, 0.4034], ["C", 0.1667, 0.3333, 0.4034], ["C", 0.3333, 0.6667, 0.4034], ["C", 0.3333, 0.1667, 0.4034], ["C", 0.5, 0.5, 0.4034], ["C", 0.6667, 0.8333, 0.4034], ["C", 0.5, 1.0, 0.4034], ["C", 0.6667, 0.3333, 0.4034], ["C", 0.8333, 0.6667, 0.4034], ["C", 0.8333, 0.1667, 0.4034], ["Si", 1.0, 0.5, 0.3637], ["Si", 0.1667, 0.8333, 0.3637], ["Si", 0.0, 0.0, 0.3637], ["Si", 0.1667, 0.3333, 0.3637], ["Si", 0.3333, 0.6667, 0.3637], ["Si", 0.3333, 0.1667, 0.3637], ["Si", 0.5, 0.5, 0.3637], ["Si", 0.6667, 0.8333, 0.3637], ["Si", 0.5, 1.0, 0.3637], ["Si", 0.6667, 0.3333, 0.3637], ["Si", 0.8333, 0.6667, 0.3637], ["Si", 0.8333, 0.1667, 0.3637], ["C", 0.1667, 0.6667, 0.3504], ["C", 0.3333, 0.0, 0.3504], ["C", 0.1667, 0.1667, 0.3504], ["C", 0.3333, 0.5, 0.3504], ["C", 0.5, 0.8333, 0.3504], ["C", 0.5, 0.3333, 0.3504], ["C", 0.6667, 0.6667, 0.3504], ["C", 0.8333, 0.0, 0.3504], ["C", 0.6667, 0.1667, 0.3504], ["C", 0.8333, 0.5, 0.3504], ["C", 0.0, 0.8333, 0.3504], ["C", 0.0, 0.3333, 0.3504], ["H", 0.1667, 0.6667, 0.328], ["H", 0.3333, 0.0, 0.328], ["H", 0.1667, 0.1667, 0.328], ["H", 0.3333, 0.5, 0.328], ["H", 0.5, 0.8333, 0.328], ["H", 0.5, 0.3333, 0.328], ["H", 0.6667, 0.6667, 0.328], ["H", 0.8333, 0.0, 0.328], ["H", 0.6667, 0.1667, 0.328], ["H", 0.8333, 0.5, 0.328], ["H", 0.0, 0.8333, 0.328], ["H", 0.0, 0.3333, 0.328], ["Si", 0.9963, 0.497, 0.0104], ["Si", 0.1618, 0.8275, 0.9986], ["Si", 0.9979, 0.0042, 0.9968], ["Si", 0.1675, 0.3466, 0.999], ["Si", 0.3353, 0.6669, 0.0108], ["Si", 0.3291, 0.1721, 0.9991], ["Si", 0.5025, 0.5027, 0.9983], ["Si", 0.6639, 0.8366, 0.9974], ["Si", 0.4901, 0.999, 0.9985], ["Si", 0.6597, 0.3294, 0.9971], ["Si", 0.8337, 0.6722, 0.9976], ["Si", 0.8333, 0.1712, 0.9982], ["C", 0.1658, 0.6654, 0.0148], ["C", 0.3257, 1.0, 0.0122], ["C", 0.1631, 0.1735, 0.0116], ["C", 0.3373, 0.5013, 0.0143], ["C", 0.4988, 0.8371, 0.0136], ["C", 0.4992, 0.3354, 0.0127], ["C", 0.6667, 0.6701, 0.0117], ["C", 0.831, 0.0023, 0.0115], ["C", 0.6627, 0.1655, 0.0117], ["C", 0.8303, 0.5009, 0.012], ["C", 0.9996, 0.8358, 0.0118], ["C", 0.9981, 0.3321, 0.0148], ["Si", 0.1666, 0.6677, 0.055], ["Si", 0.3318, 0.001, 0.0521], ["Si", 0.1656, 0.1673, 0.0518], ["Si", 0.3347, 0.4987, 0.054], ["Si", 0.5017, 0.8354, 0.0537], ["Si", 0.5, 0.3333, 0.0522], ["Si", 0.6675, 0.668, 0.0518], ["Si", 0.833, 0.9999, 0.0516], ["Si", 0.6653, 0.1662, 0.0518], ["Si", 0.8311, 0.4998, 0.0532], ["Si", 0.9999, 0.8351, 0.0518], ["Si", 0.9992, 0.331, 0.0541], ["C", 0.1667, 0.5, 0.0659], ["C", 0.3333, 0.8333, 0.0659], ["C", 0.1667, 1.0, 0.0659], ["C", 0.3333, 0.3333, 0.0659], ["C", 0.5, 0.6667, 0.0659], ["C", 0.5, 0.1667, 0.0659], ["C", 0.6667, 0.5, 0.0659], ["C", 0.8333, 0.8333, 0.0659], ["C", 0.6667, 1.0, 0.0659], ["C", 0.8333, 0.3333, 0.0659], ["C", 0.0, 0.6667, 0.0659], ["C", 0.0, 0.1667, 0.0659], ["Si", 0.1667, 0.5, 0.1057], ["Si", 0.3333, 0.8333, 0.1057], ["Si", 0.1667, 1.0, 0.1057], ["Si", 0.3333, 0.3333, 0.1057], ["Si", 0.5, 0.6667, 0.1057], ["Si", 0.5, 0.1667, 0.1057], ["Si", 0.6667, 0.5, 0.1057], ["Si", 0.8333, 0.8333, 0.1057], ["Si", 0.6667, 1.0, 0.1057], ["Si", 0.8333, 0.3333, 0.1057], ["Si", 0.0, 0.6667, 0.1057], ["Si", 0.0, 0.1667, 0.1057], ["C", 0.1667, 0.6667, 0.1189], ["C", 0.3333, 0.0, 0.1189], ["C", 0.1667, 0.1667, 0.1189], ["C", 0.3333, 0.5, 0.1189], ["C", 0.5, 0.8333, 0.1189], ["C", 0.5, 0.3333, 0.1189], ["C", 0.6667, 0.6667, 0.1189], ["C", 0.8333, 0.0, 0.1189], ["C", 0.6667, 0.1667, 0.1189], ["C", 0.8333, 0.5, 0.1189], ["C", 0.0, 0.8333, 0.1189], ["C", 0.0, 0.3333, 0.1189], ["Si", 0.1667, 0.6667, 0.1585], ["Si", 0.3333, 0.0, 0.1585], ["Si", 0.1667, 0.1667, 0.1585], ["Si", 0.3333, 0.5, 0.1585], ["Si", 0.5, 0.8333, 0.1585], ["Si", 0.5, 0.3333, 0.1585], ["Si", 0.6667, 0.6667, 0.1585], ["Si", 0.8333, 0.0, 0.1585], ["Si", 0.6667, 0.1667, 0.1585], ["Si", 0.8333, 0.5, 0.1585], ["Si", 0.0, 0.8333, 0.1585], ["Si", 0.0, 0.3333, 0.1585], ["C", 1.0, 0.5, 0.1716], ["C", 0.1667, 0.8333, 0.1716], ["C", 0.0, 0.0, 0.1716], ["C", 0.1667, 0.3333, 0.1716], ["C", 0.3333, 0.6667, 0.1716], ["C", 0.3333, 0.1667, 0.1716], ["C", 0.5, 0.5, 0.1716], ["C", 0.6667, 0.8333, 0.1716], ["C", 0.5, 1.0, 0.1716], ["C", 0.6667, 0.3333, 0.1716], ["C", 0.8333, 0.6667, 0.1716], ["C", 0.8333, 0.1667, 0.1716], ["Si", 1.0, 0.5, 0.2113], ["Si", 0.1667, 0.8333, 0.2113], ["Si", 0.0, 0.0, 0.2113], ["Si", 0.1667, 0.3333, 0.2113], ["Si", 0.3333, 0.6667, 0.2113], ["Si", 0.3333, 0.1667, 0.2113], ["Si", 0.5, 0.5, 0.2113], ["Si", 0.6667, 0.8333, 0.2113], ["Si", 0.5, 1.0, 0.2113], ["Si", 0.6667, 0.3333, 0.2113], ["Si", 0.8333, 0.6667, 0.2113], ["Si", 0.8333, 0.1667, 0.2113], ["C", 0.1667, 0.6667, 0.2245], ["C", 0.3333, 0.0, 0.2245], ["C", 0.1667, 0.1667, 0.2245], ["C", 0.3333, 0.5, 0.2245], ["C", 0.5, 0.8333, 0.2245], ["C", 0.5, 0.3333, 0.2245], ["C", 0.6667, 0.6667, 0.2245], ["C", 0.8333, 0.0, 0.2245], ["C", 0.6667, 0.1667, 0.2245], ["C", 0.8333, 0.5, 0.2245], ["C", 0.0, 0.8333, 0.2245], ["C", 0.0, 0.3333, 0.2245], ["H", 0.1667, 0.6667, 0.247], ["H", 0.3333, 0.0, 0.247], ["H", 0.1667, 0.1667, 0.247], ["H", 0.3333, 0.5, 0.247], ["H", 0.5, 0.8333, 0.247], ["H", 0.5, 0.3333, 0.247], ["H", 0.6667, 0.6667, 0.247], ["H", 0.8333, 0.0, 0.247], ["H", 0.6667, 0.1667, 0.247], ["H", 0.8333, 0.5, 0.247], ["H", 0.0, 0.8333, 0.247], ["H", 0.0, 0.3333, 0.247], ["Ba", 0.3614, 0.7082, 0.9421], ["Ba", 0.2443, 0.9075, 0.8002], ["O", 0.9964, 0.0095, 0.6076], ["O", 0.5534, 0.4754, 0.9047], ["O", 0.2646, 0.0815, 0.849], ["O", 0.9215, 0.3965, 0.7837], ["O", 0.848, 0.6831, 0.6108], ["Ba", 0.532, 0.6147, 0.798], ["O", 0.6413, 0.8364, 0.9641], ["O", 0.5568, 0.2425, 0.8571], ["O", 0.9714, 0.0431, 0.8214], ["O", 0.3295, 0.1867, 0.9648], ["O", 0.0431, 0.3218, 0.8513], ["O", 0.0304, 0.6947, 0.766], ["O", 0.8674, 0.9743, 0.6584], ["O", 0.6402, 0.3615, 0.6078], ["O", 0.5158, 0.7232, 0.8966], ["O", 0.4801, 0.1206, 0.7224], ["Zr", 0.9635, 0.3782, 0.6989], ["Ba", 0.0824, 0.6369, 0.869], ["O", 0.3918, 0.9005, 0.8414], ["Ba", 0.0174, 0.1853, 0.7737], ["Ba", 0.2348, 0.1569, 0.7016], ["O", 0.8179, 0.4161, 0.897], ["O", 0.4975, 0.2963, 0.6676], ["Ba", 0.8741, 0.7009, 0.7262], ["O", 0.173, 0.4, 0.9673], ["Zr", 0.5068, 0.8174, 0.8597], ["N", 0.1568, 0.057, 0.6534], ["O", 0.1219, 0.6135, 0.8136], ["N", 0.9534, 0.9978, 0.8794], ["O", 0.254, 0.2824, 0.8866], ["Zr", 0.5002, 0.3346, 0.9392], ["Zr", 0.8633, 0.8547, 0.8469], ["Zr", 0.4047, 0.0381, 0.8751], ["O", 0.4248, 0.0022, 0.6685], ["O", 0.0711, 0.5321, 0.666], ["O", 0.2738, 0.8543, 0.8966], ["O", 0.4906, 0.4971, 0.9643], ["Ba", 0.6665, 0.285, 0.7603], ["Ba", 0.4402, 0.4398, 0.6305], ["O", 0.1666, 0.3219, 0.6105], ["N", 0.3354, 0.6524, 0.6143], ["Ba", 0.1793, 0.9708, 0.9315], ["Zr", 0.3233, 0.037, 0.6356], ["Ba", 0.6518, 0.1031, 0.9305], ["Zr", 0.0136, 0.1666, 0.6384], ["Zr", 0.1087, 0.1607, 0.8553], ["O", 0.8179, 0.4648, 0.8377], ["Zr", 0.9698, 0.8592, 0.6412], ["Zr", 0.4235, 0.2698, 0.8292], ["Ba", 0.3936, 0.8291, 0.7153], ["O", 0.1542, 0.7804, 0.9661], ["Zr", 0.8959, 0.5792, 0.8016], ["N", 0.351, 0.6004, 0.8482], ["Ba", 0.0624, 0.2382, 0.9267], ["O", 0.3302, 0.7624, 0.7647], ["O", 0.914, 0.7232, 0.6719], ["O", 0.5904, 0.0179, 0.8796], ["O", 0.9928, 0.4952, 0.6084], ["O", 0.7792, 0.3982, 0.7054], ["Zr", 0.3748, 0.5014, 0.8846], ["O", 0.2543, 0.3064, 0.8218], ["Zr", 0.16, 0.6414, 0.6305], ["O", 0.766, 0.1825, 0.6752], ["O", 0.666, 0.8334, 0.8348], ["O", 0.8533, 0.1645, 0.6116], ["Ba", 0.7734, 0.2037, 0.8429], ["O", 0.452, 0.2002, 0.7937], ["O", 0.4439, 0.1593, 0.9128], ["O", 0.2281, 0.46, 0.7815], ["O", 0.0515, 0.2516, 0.6785], ["O", 0.8377, 0.6645, 0.964], ["O", 0.8594, 0.2054, 0.9651], ["O", 0.9637, 0.7696, 0.8225], ["O", 0.1141, 0.5251, 0.7246], ["O", 0.9991, 0.0072, 0.9629], ["O", 0.3437, 0.189, 0.6068], ["Ba", 0.7531, 0.7655, 0.9237], ["Zr", 0.5888, 0.2, 0.6882], ["N", 0.6586, 0.3345, 0.9614], ["O", 0.8898, 0.2098, 0.728], ["O", 0.466, 0.9747, 0.9655], ["Zr", 0.1858, 0.465, 0.8238], ["Ba", 0.6065, 0.9248, 0.644], ["Ba", 0.9264, 0.5018, 0.9442], ["O", 0.4832, 0.0153, 0.6097], ["O", 0.6468, 0.8902, 0.7048], ["O", 0.6672, 0.8031, 0.6086], ["N", 0.1641, 0.838, 0.6156], ["Ba", 0.8012, 0.4733, 0.6472], ["O", 0.8213, 0.6835, 0.8747], ["O", 0.5436, 0.4799, 0.8429], ["O", 0.9748, 0.9922, 0.7235], ["Zr", 0.1405, 0.5804, 0.7657], ["Zr", 0.694, 0.4666, 0.8722], ["Zr", 0.8468, 0.0416, 0.7008], ["O", 0.7234, 0.5474, 0.7783], ["O", 0.2215, 0.5085, 0.9069]]}, "structure_after_r2scan": {"lattice_angstrom": [[9.228, 5.328, 0.0], [-9.228, 5.328, 0.0], [0.0, 0.0, 47.661]], "sites_fractional": [["Si", 0.9993, 0.4979, 0.5743], ["Si", 0.1668, 0.8341, 0.5778], ["Si", 0.9974, 0.9984, 0.5736], ["Si", 0.1647, 0.3278, 0.5762], ["Si", 0.3377, 0.6681, 0.5785], ["Si", 0.3322, 0.1671, 0.5731], ["Si", 0.5027, 0.5004, 0.5647], ["Si", 0.6663, 0.8282, 0.5757], ["Si", 0.4994, 0.0029, 0.576], ["Si", 0.6649, 0.3372, 0.5756], ["Si", 0.8376, 0.6671, 0.5766], ["Si", 0.8357, 0.1639, 0.5774], ["C", 0.1691, 0.6674, 0.5633], ["C", 0.3317, 0.9991, 0.562], ["C", 0.1652, 0.1658, 0.5611], ["C", 0.3328, 0.4988, 0.563], ["C", 0.5005, 0.8339, 0.5631], ["C", 0.4988, 0.3317, 0.5597], ["C", 0.6712, 0.6656, 0.5609], ["C", 0.8307, 0.9979, 0.5617], ["C", 0.6693, 0.1692, 0.5637], ["C", 0.8341, 0.5005, 0.562], ["C", 0.0013, 0.8326, 0.5623], ["C", 0.0009, 0.3314, 0.5626], ["Si", 0.1678, 0.6682, 0.5232], ["Si", 0.3319, 0.9985, 0.5225], ["Si", 0.1656, 0.1661, 0.522], ["Si", 0.3318, 0.4997, 0.5218], ["Si", 0.4997, 0.8339, 0.5232], ["Si", 0.5, 0.3322, 0.5205], ["Si", 0.669, 0.6675, 0.5212], ["Si", 0.8321, 0.0001, 0.5225], ["Si", 0.6681, 0.1672, 0.5233], ["Si", 0.8338, 0.5003, 0.5225], ["Si", 0.0008, 0.8326, 0.5227], ["Si", 0.9995, 0.3319, 0.5228], ["C", 0.1667, 0.5, 0.5091], ["C", 0.3333, 0.8333, 0.5091], ["C", 0.1667, 1.0, 0.5091], ["C", 0.3333, 0.3333, 0.5091], ["C", 0.5, 0.6667, 0.5091], ["C", 0.5, 0.1667, 0.5091], ["C", 0.6667, 0.5, 0.5091], ["C", 0.8333, 0.8333, 0.5091], ["C", 0.6667, 1.0, 0.5091], ["C", 0.8333, 0.3333, 0.5091], ["C", 0.0, 0.6667, 0.5091], ["C", 0.0, 0.1667, 0.5091], ["Si", 0.1667, 0.5, 0.4693], ["Si", 0.3333, 0.8333, 0.4693], ["Si", 0.1667, 1.0, 0.4693], ["Si", 0.3333, 0.3333, 0.4693], ["Si", 0.5, 0.6667, 0.4693], ["Si", 0.5, 0.1667, 0.4693], ["Si", 0.6667, 0.5, 0.4693], ["Si", 0.8333, 0.8333, 0.4693], ["Si", 0.6667, 1.0, 0.4693], ["Si", 0.8333, 0.3333, 0.4693], ["Si", 0.0, 0.6667, 0.4693], ["Si", 0.0, 0.1667, 0.4693], ["C", 0.1667, 0.6667, 0.4561], ["C", 0.3333, 0.0, 0.4561], ["C", 0.1667, 0.1667, 0.4561], ["C", 0.3333, 0.5, 0.4561], ["C", 0.5, 0.8333, 0.4561], ["C", 0.5, 0.3333, 0.4561], ["C", 0.6667, 0.6667, 0.4561], ["C", 0.8333, 0.0, 0.4561], ["C", 0.6667, 0.1667, 0.4561], ["C", 0.8333, 0.5, 0.4561], ["C", 0.0, 0.8333, 0.4561], ["C", 0.0, 0.3333, 0.4561], ["Si", 0.1667, 0.6667, 0.4165], ["Si", 0.3333, 0.0, 0.4165], ["Si", 0.1667, 0.1667, 0.4165], ["Si", 0.3333, 0.5, 0.4165], ["Si", 0.5, 0.8333, 0.4165], ["Si", 0.5, 0.3333, 0.4165], ["Si", 0.6667, 0.6667, 0.4165], ["Si", 0.8333, 0.0, 0.4165], ["Si", 0.6667, 0.1667, 0.4165], ["Si", 0.8333, 0.5, 0.4165], ["Si", 0.0, 0.8333, 0.4165], ["Si", 0.0, 0.3333, 0.4165], ["C", 1.0, 0.5, 0.4034], ["C", 0.1667, 0.8333, 0.4034], ["C", 0.0, 0.0, 0.4034], ["C", 0.1667, 0.3333, 0.4034], ["C", 0.3333, 0.6667, 0.4034], ["C", 0.3333, 0.1667, 0.4034], ["C", 0.5, 0.5, 0.4034], ["C", 0.6667, 0.8333, 0.4034], ["C", 0.5, 1.0, 0.4034], ["C", 0.6667, 0.3333, 0.4034], ["C", 0.8333, 0.6667, 0.4034], ["C", 0.8333, 0.1667, 0.4034], ["Si", 1.0, 0.5, 0.3637], ["Si", 0.1667, 0.8333, 0.3637], ["Si", 0.0, 0.0, 0.3637], ["Si", 0.1667, 0.3333, 0.3637], ["Si", 0.3333, 0.6667, 0.3637], ["Si", 0.3333, 0.1667, 0.3637], ["Si", 0.5, 0.5, 0.3637], ["Si", 0.6667, 0.8333, 0.3637], ["Si", 0.5, 1.0, 0.3637], ["Si", 0.6667, 0.3333, 0.3637], ["Si", 0.8333, 0.6667, 0.3637], ["Si", 0.8333, 0.1667, 0.3637], ["C", 0.1667, 0.6667, 0.3504], ["C", 0.3333, 0.0, 0.3504], ["C", 0.1667, 0.1667, 0.3504], ["C", 0.3333, 0.5, 0.3504], ["C", 0.5, 0.8333, 0.3504], ["C", 0.5, 0.3333, 0.3504], ["C", 0.6667, 0.6667, 0.3504], ["C", 0.8333, 0.0, 0.3504], ["C", 0.6667, 0.1667, 0.3504], ["C", 0.8333, 0.5, 0.3504], ["C", 0.0, 0.8333, 0.3504], ["C", 0.0, 0.3333, 0.3504], ["H", 0.1667, 0.6667, 0.328], ["H", 0.3333, 0.0, 0.328], ["H", 0.1667, 0.1667, 0.328], ["H", 0.3333, 0.5, 0.328], ["H", 0.5, 0.8333, 0.328], ["H", 0.5, 0.3333, 0.328], ["H", 0.6667, 0.6667, 0.328], ["H", 0.8333, 0.0, 0.328], ["H", 0.6667, 0.1667, 0.328], ["H", 0.8333, 0.5, 0.328], ["H", 0.0, 0.8333, 0.328], ["H", 0.0, 0.3333, 0.328], ["Si", 0.9981, 0.4968, 0.0102], ["Si", 0.1635, 0.8277, 0.9985], ["Si", 0.999, 0.002, 0.9967], ["Si", 0.1675, 0.3459, 0.9989], ["Si", 0.3355, 0.6654, 0.0099], ["Si", 0.3295, 0.1696, 0.9987], ["Si", 0.5032, 0.4997, 0.9977], ["Si", 0.6658, 0.8348, 0.9975], ["Si", 0.492, 0.9978, 0.9988], ["Si", 0.6616, 0.3273, 0.9975], ["Si", 0.8356, 0.67, 0.9978], ["Si", 0.8354, 0.1698, 0.999], ["C", 0.1669, 0.6654, 0.015], ["C", 0.3274, 0.9995, 0.0123], ["C", 0.1641, 0.1724, 0.0114], ["C", 0.3383, 0.5005, 0.014], ["C", 0.4997, 0.8348, 0.0135], ["C", 0.4995, 0.3331, 0.0125], ["C", 0.6676, 0.6679, 0.0115], ["C", 0.8324, 0.0005, 0.0117], ["C", 0.6643, 0.1638, 0.0121], ["C", 0.8312, 0.4991, 0.0124], ["C", 0.0008, 0.8347, 0.012], ["C", 0.9993, 0.3322, 0.0151], ["Si", 0.1668, 0.6676, 0.055], ["Si", 0.3318, 0.001, 0.0519], ["Si", 0.1657, 0.1673, 0.0515], ["Si", 0.3351, 0.4988, 0.0537], ["Si", 0.5015, 0.8345, 0.0535], ["Si", 0.5, 0.3328, 0.0519], ["Si", 0.6675, 0.6674, 0.0515], ["Si", 0.8331, 0.9994, 0.0515], ["Si", 0.6653, 0.1657, 0.0518], ["Si", 0.8313, 0.4991, 0.0531], ["Si", 0.0002, 0.8351, 0.0516], ["Si", 0.9993, 0.3312, 0.0542], ["C", 0.1667, 0.5, 0.0659], ["C", 0.3333, 0.8333, 0.0659], ["C", 0.1667, 1.0, 0.0659], ["C", 0.3333, 0.3333, 0.0659], ["C", 0.5, 0.6667, 0.0659], ["C", 0.5, 0.1667, 0.0659], ["C", 0.6667, 0.5, 0.0659], ["C", 0.8333, 0.8333, 0.0659], ["C", 0.6667, 1.0, 0.0659], ["C", 0.8333, 0.3333, 0.0659], ["C", 0.0, 0.6667, 0.0659], ["C", 0.0, 0.1667, 0.0659], ["Si", 0.1667, 0.5, 0.1057], ["Si", 0.3333, 0.8333, 0.1057], ["Si", 0.1667, 1.0, 0.1057], ["Si", 0.3333, 0.3333, 0.1057], ["Si", 0.5, 0.6667, 0.1057], ["Si", 0.5, 0.1667, 0.1057], ["Si", 0.6667, 0.5, 0.1057], ["Si", 0.8333, 0.8333, 0.1057], ["Si", 0.6667, 1.0, 0.1057], ["Si", 0.8333, 0.3333, 0.1057], ["Si", 0.0, 0.6667, 0.1057], ["Si", 0.0, 0.1667, 0.1057], ["C", 0.1667, 0.6667, 0.1189], ["C", 0.3333, 0.0, 0.1189], ["C", 0.1667, 0.1667, 0.1189], ["C", 0.3333, 0.5, 0.1189], ["C", 0.5, 0.8333, 0.1189], ["C", 0.5, 0.3333, 0.1189], ["C", 0.6667, 0.6667, 0.1189], ["C", 0.8333, 0.0, 0.1189], ["C", 0.6667, 0.1667, 0.1189], ["C", 0.8333, 0.5, 0.1189], ["C", 0.0, 0.8333, 0.1189], ["C", 0.0, 0.3333, 0.1189], ["Si", 0.1667, 0.6667, 0.1585], ["Si", 0.3333, 0.0, 0.1585], ["Si", 0.1667, 0.1667, 0.1585], ["Si", 0.3333, 0.5, 0.1585], ["Si", 0.5, 0.8333, 0.1585], ["Si", 0.5, 0.3333, 0.1585], ["Si", 0.6667, 0.6667, 0.1585], ["Si", 0.8333, 0.0, 0.1585], ["Si", 0.6667, 0.1667, 0.1585], ["Si", 0.8333, 0.5, 0.1585], ["Si", 0.0, 0.8333, 0.1585], ["Si", 0.0, 0.3333, 0.1585], ["C", 1.0, 0.5, 0.1716], ["C", 0.1667, 0.8333, 0.1716], ["C", 0.0, 0.0, 0.1716], ["C", 0.1667, 0.3333, 0.1716], ["C", 0.3333, 0.6667, 0.1716], ["C", 0.3333, 0.1667, 0.1716], ["C", 0.5, 0.5, 0.1716], ["C", 0.6667, 0.8333, 0.1716], ["C", 0.5, 1.0, 0.1716], ["C", 0.6667, 0.3333, 0.1716], ["C", 0.8333, 0.6667, 0.1716], ["C", 0.8333, 0.1667, 0.1716], ["Si", 1.0, 0.5, 0.2113], ["Si", 0.1667, 0.8333, 0.2113], ["Si", 0.0, 0.0, 0.2113], ["Si", 0.1667, 0.3333, 0.2113], ["Si", 0.3333, 0.6667, 0.2113], ["Si", 0.3333, 0.1667, 0.2113], ["Si", 0.5, 0.5, 0.2113], ["Si", 0.6667, 0.8333, 0.2113], ["Si", 0.5, 1.0, 0.2113], ["Si", 0.6667, 0.3333, 0.2113], ["Si", 0.8333, 0.6667, 0.2113], ["Si", 0.8333, 0.1667, 0.2113], ["C", 0.1667, 0.6667, 0.2245], ["C", 0.3333, 0.0, 0.2245], ["C", 0.1667, 0.1667, 0.2245], ["C", 0.3333, 0.5, 0.2245], ["C", 0.5, 0.8333, 0.2245], ["C", 0.5, 0.3333, 0.2245], ["C", 0.6667, 0.6667, 0.2245], ["C", 0.8333, 0.0, 0.2245], ["C", 0.6667, 0.1667, 0.2245], ["C", 0.8333, 0.5, 0.2245], ["C", 0.0, 0.8333, 0.2245], ["C", 0.0, 0.3333, 0.2245], ["H", 0.1667, 0.6667, 0.247], ["H", 0.3333, 0.0, 0.247], ["H", 0.1667, 0.1667, 0.247], ["H", 0.3333, 0.5, 0.247], ["H", 0.5, 0.8333, 0.247], ["H", 0.5, 0.3333, 0.247], ["H", 0.6667, 0.6667, 0.247], ["H", 0.8333, 0.0, 0.247], ["H", 0.6667, 0.1667, 0.247], ["H", 0.8333, 0.5, 0.247], ["H", 0.0, 0.8333, 0.247], ["H", 0.0, 0.3333, 0.247], ["Ba", 0.3676, 0.7093, 0.9414], ["Ba", 0.2637, 0.8843, 0.8019], ["O", 0.9952, 0.0016, 0.6075], ["O", 0.5704, 0.4608, 0.9046], ["O", 0.2915, 0.0651, 0.8513], ["O", 0.9376, 0.3709, 0.7856], ["O", 0.8475, 0.6775, 0.6109], ["Ba", 0.5638, 0.5939, 0.7988], ["O", 0.6463, 0.8348, 0.964], ["O", 0.5811, 0.2217, 0.8595], ["O", 0.0049, 0.019, 0.823], ["O", 0.3283, 0.1797, 0.9644], ["O", 0.0705, 0.2999, 0.8517], ["O", 0.0543, 0.6749, 0.7677], ["O", 0.8698, 0.9579, 0.6585], ["O", 0.6409, 0.3577, 0.608], ["O", 0.5272, 0.704, 0.8976], ["O", 0.4857, 0.1075, 0.7229], ["Zr", 0.9671, 0.3574, 0.6989], ["Ba", 0.1083, 0.6217, 0.8694], ["O", 0.3998, 0.868, 0.8446], ["Ba", 0.0221, 0.1601, 0.7739], ["Ba", 0.2368, 0.1394, 0.7014], ["O", 0.8314, 0.3851, 0.8987], ["O", 0.5064, 0.2935, 0.6686], ["Ba", 0.9017, 0.6749, 0.7266], ["O", 0.1715, 0.4014, 0.9673], ["Zr", 0.5291, 0.7957, 0.8601], ["N", 0.162, 0.055, 0.6523], ["O", 0.1485, 0.5886, 0.8135], ["N", 0.98, 0.9787, 0.8808], ["O", 0.2679, 0.263, 0.8909], ["Zr", 0.5036, 0.3211, 0.9391], ["Zr", 0.8918, 0.8339, 0.8483], ["Zr", 0.4251, 0.0166, 0.8774], ["O", 0.4243, 0.9952, 0.6685], ["O", 0.0752, 0.5098, 0.6663], ["O", 0.2879, 0.8396, 0.9001], ["O", 0.4922, 0.4891, 0.9637], ["Ba", 0.6886, 0.2619, 0.7602], ["Ba", 0.4426, 0.4331, 0.631], ["O", 0.1671, 0.3159, 0.6108], ["N", 0.3322, 0.6504, 0.6144], ["Ba", 0.1793, 0.9649, 0.9294], ["Zr", 0.3289, 0.0339, 0.6349], ["Ba", 0.6652, 0.0969, 0.9321], ["Zr", 0.0163, 0.1552, 0.6381], ["Zr", 0.1364, 0.1401, 0.8569], ["O", 0.8496, 0.4465, 0.8404], ["Zr", 0.9778, 0.8499, 0.6403], ["Zr", 0.4551, 0.2494, 0.8303], ["Ba", 0.4008, 0.8215, 0.7157], ["O", 0.1577, 0.781, 0.9661], ["Zr", 0.9198, 0.5523, 0.803], ["N", 0.3789, 0.5771, 0.8486], ["Ba", 0.0662, 0.2328, 0.9269], ["O", 0.3525, 0.737, 0.7645], ["O", 0.9505, 0.7169, 0.6705], ["O", 0.6087, 0.9937, 0.8813], ["O", 0.997, 0.4981, 0.6087], ["O", 0.7867, 0.3856, 0.7058], ["Zr", 0.3869, 0.4841, 0.8868], ["O", 0.2888, 0.2901, 0.8235], ["Zr", 0.161, 0.6376, 0.6322], ["O", 0.7653, 0.1655, 0.6759], ["O", 0.6939, 0.8139, 0.8363], ["O", 0.854, 0.1588, 0.6118], ["Ba", 0.7987, 0.187, 0.8455], ["O", 0.4846, 0.1692, 0.7964], ["O", 0.4556, 0.144, 0.9137], ["O", 0.2405, 0.4266, 0.7811], ["O", 0.0504, 0.23, 0.6794], ["O", 0.8424, 0.6587, 0.9643], ["O", 0.8668, 0.2056, 0.9661], ["O", 0.9913, 0.743, 0.8251], ["O", 0.1151, 0.5037, 0.7253], ["O", 0.0004, 0.0023, 0.9629], ["O", 0.3467, 0.187, 0.6068], ["Ba", 0.7637, 0.7593, 0.9246], ["Zr", 0.5931, 0.1903, 0.6887], ["N", 0.6628, 0.3286, 0.9619], ["O", 0.8906, 0.1868, 0.7286], ["O", 0.4712, 0.9732, 0.9658], ["Zr", 0.2122, 0.4402, 0.8241], ["Ba", 0.6086, 0.9174, 0.644], ["Ba", 0.9335, 0.4943, 0.9448], ["O", 0.4871, 0.0114, 0.6097], ["O", 0.6485, 0.8685, 0.7044], ["O", 0.6637, 0.7962, 0.6082], ["N", 0.1657, 0.8353, 0.6155], ["Ba", 0.8045, 0.4607, 0.6472], ["O", 0.8515, 0.6652, 0.8779], ["O", 0.5849, 0.4616, 0.8412], ["O", 0.9773, 0.969, 0.7239], ["Zr", 0.1632, 0.5587, 0.7664], ["Zr", 0.719, 0.4498, 0.8736], ["Zr", 0.8503, 0.0196, 0.7011], ["O", 0.7497, 0.5235, 0.7792], ["O", 0.2319, 0.498, 0.9065]]}, "definitions": "The barrier for holes is the channel's valence edge less the insulator's, and that for electrons is the insulator's conduction edge less the channel's. By our own rule, the glass's valence edge passes over one filled level for every 20 anions, which in oxides usually puts it 0.2 to 0.7 eV under the highest, and with nitrogen can put it further. Its conduction edge passes over up to as many empty levels that are spread over fewer than ten atoms.", "run_times": ["r²SCAN and HSE06 on the channel's crystal (8 atoms): 8 s on 16 vCPUs (Intel Xeon).", "melt, quench and vibrations of the glass with PET-MAD, 6 runs (97 atoms): 1,529 to 1,583 s each on 4 vCPUs (AMD EPYC).", "r²SCAN relaxation of the glass in the DFT code, 6 runs (97 atoms): 245 to 844 s each on 16 vCPUs (AMD EPYC, Intel Xeon).", "levels of the glass in the DFT code, once with HSE06 and twice with dielectric-dependent PBE0, 6 runs (97 atoms): 289 to 445 s each on 16 vCPUs (AMD EPYC).", "melt and quench of the insulator on the channel with PET-MAD, 10 runs (267 atoms): 1,017 to 1,585 s each on 16 vCPUs (AMD EPYC).", "r²SCAN relaxation of the stack in the DFT code, 10 runs (363 atoms): 269 to 613 s each on 16 vCPUs (AMD EPYC, Intel Xeon)."]}